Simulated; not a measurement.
{"series": "CH2CNHCH2*, on the clean faces of conductors", "what_changes": "the face", "about": "These values are gathered from the members' own records, and the series may have further members that aren't given here. A pair of members is compared in the methods that have both. The methods disagree on it if two put it in opposite orders, each by more than any stated margin, and it's otherwise too close to tell if one is within that margin. Signs are counted likewise. A percentage is null where the mean size is within the margin. Agreement between methods doesn't show that they're right.", "quantities": [{"quantity": "the energy of 3 CH4(g) + NH3(g) → CH2CNHCH2* + 5 H2(g), in eV", "methods_and_checks": ["Plane-wave PAW DFT. rev-vdW-DF2 made the structures and vibrations, from starts that learned potentials proposed, and r²SCAN+rVV10, optB88-vdW and RPBE are single points on those structures. optB88-vdW is close kin to rev-vdW-DF2, so their agreement shows little, and RPBE has no dispersion, so it binds large fragments too weakly. A star marks what is adsorbed. Each fragment is alone in its cell on a clean face, where a film that grows is crowded and rough. Energies are electronic, with no zero-point energy unless they say so. Against 9 binding energies of H, O and small molecules on Ru, Rh and Ir, derived from measurements, the mean absolute error was 0.33 eV (29% of the mean size) in rev-vdW-DF2, 0.49 (43%) in r²SCAN+rVV10, 0.33 (29%) in optB88-vdW and 0.29 (25%) in RPBE. In rev-vdW-DF2, all of them were too strong. RPBE's error is mostly that of NH₃ and two alkanes, which it binds too weakly or not at all. In rev-vdW-DF2, 7 differences between them of over 0.2 eV (0.61 on average) were 25% off, and 100% had the right sign. So rev-vdW-DF2 missed our pass mark (0.2 eV and 25%, with differences under 50% off and 85% right in sign). Trends between faces are barely tested. No measured case had a halogen, a precursor or a large ligand, or was on Mo or a compound."], "members": [{"member": "Co(0001)", "rev-vdW-DF2": 3.17, "r²SCAN+rVV10": 3.67, "optB88-vdW": 3.29, "RPBE": 5.03}, {"member": "CoSi(100)", "rev-vdW-DF2": 3.09, "r²SCAN+rVV10": 3.43, "optB88-vdW": 3.07, "RPBE": 4.43}, {"member": "Ni(111)", "rev-vdW-DF2": 3.17, "r²SCAN+rVV10": 3.54, "optB88-vdW": 3.21, "RPBE": 4.91}, {"member": "Rh(111)", "rev-vdW-DF2": 2.48, "r²SCAN+rVV10": 2.67, "optB88-vdW": 2.55, "RPBE": 4.22}, {"member": "Ru(0001)", "rev-vdW-DF2": 2.22, "r²SCAN+rVV10": 2.48, "optB88-vdW": 2.31, "RPBE": 3.96}], "agreement": {"margin": 0.05, "all methods but RPBE": {"on_each_member's_sign": {"agree": 5, "disagree": 0}, "on_each_pair's_order": {"agree": 9, "disagree": 0, "too_close_to_tell": 1}}, "all methods": {"on_each_member's_sign": {"agree": 5, "disagree": 0}, "on_each_pair's_order": {"agree": 9, "disagree": 0, "too_close_to_tell": 1}}, "r²SCAN+rVV10 against rev-vdW-DF2": {"on_each_member's_sign": {"agree": 5, "disagree": 0}, "on_each_pair's_order": {"agree": 9, "disagree": 0, "too_close_to_tell": 1}, "mean_difference": 0.332, "mean_absolute_difference_as_percent_of_the_mean_size": 11.7, "mean_absolute_difference_in_changes_between_members_as_percent_of_their_mean_size": 28.2}, "optB88-vdW against rev-vdW-DF2": {"on_each_member's_sign": {"agree": 5, "disagree": 0}, "on_each_pair's_order": {"agree": 9, "disagree": 0, "too_close_to_tell": 1}, "mean_difference": 0.06, "mean_absolute_difference_as_percent_of_the_mean_size": 2.4, "mean_absolute_difference_in_changes_between_members_as_percent_of_their_mean_size": 12.7}, "RPBE against rev-vdW-DF2": {"on_each_member's_sign": {"agree": 5, "disagree": 0}, "on_each_pair's_order": {"agree": 9, "disagree": 0, "too_close_to_tell": 1}, "mean_difference": 1.68, "mean_absolute_difference_as_percent_of_the_mean_size": 59.6, "mean_absolute_difference_in_changes_between_members_as_percent_of_their_mean_size": 40.2}}}]}